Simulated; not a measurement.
{"material": "amorphous Ta₂O₅", "defect": "Pd in place of Ta", "method": "These results are calculated by density functional theory, in the hybrid HSE06 unless a key names another functional. The film is modelled by 6 periodic cells, with no surface, which were chosen from 8 for a low energy and a wide gap. First the learned potential PET-MAD-S 1.6 quenched them from the melt at about 70 K/ps, with springs to keep hot anions from pairing. r²SCAN then aged each by keeping whichever of over 100 local disturbances lowered it, and r²SCAN+rVV10 relaxed it to zero stress. Plain r²SCAN then relaxed its atoms once more. Each site is a random Ta atom of a cell. The film only relaxes about the defect, and isn't melted or annealed with it, so an impurity that was there during growth may be bonded otherwise. Our plane-wave PAW DFT code relaxed each charge at fixed volume and spin, first in r²SCAN (500 eV) from distorted starts and from the neighbouring charges' structures, and then in HSE06 (450 eV) from the best of those, at Γ. Spin–orbit coupling and zero-point motion are left out. Charged cells have Kumagai and Oba's correction, and vertical levels that of Gake et al., both in our own code, with the film's dielectric constants from perturbation theory in r²SCAN, at Γ in one to three of its cells.", "known_error": "In our tests, mostly on vacancies, H and main-group guests in oxides and nitrides, a site's thermodynamic level in HSE06 moved by 0.05 eV in VASP at the same structures (root mean square), by 0.2 in a cell four times as large, and by 0.2 with 60% more starts, which moved a mean of six sites by 0.1. Most hardly moved, and a few by 1 eV or more. Those starts moved HSE06's vertical levels by 0.4 eV, and formation energies in both HSE06 and r²SCAN by 0.2, apart from two sites in Si₃N₄. Where we compared them, HSE06's gaps of such cells lay from about 1.5 eV under measured ones (SiO₂ and AlN) to about 1 over (Nb₂O₅), so whether a level near an edge is in a real film's gap isn't settled.", "check_against_measurements": "In HSE06, eleven vertical levels in amorphous oxides were 0.9 eV from measured absorption, photoemission and detrapping energies (root mean square), which misses our bar of 0.6, though an absorption also has the attraction that these leave out. The error in a change was 1.2 eV, against 2.1 for predicting none. HSE06's thermodynamic levels in two silicate glasses failed against redox potentials in melts: under 80% of pairs were in order, and changes were worse than predicting none. A melt compensates each charge and these cells don't, and the errors follow the defect's charge, by about 1 eV for each unit.", "definitions": "A level is the Fermi level at which two relaxed charges are equal in energy, whatever barrier lies between them. A vertical level keeps the atoms of its first charge, and has no attraction between electron and hole. Each method's edges are its own highest filled and lowest empty levels of the same cell with nothing added. They can be tail states, and they and the film's own traps can lie on the miscoordinated atoms that a fast quench leaves. U is the level at which a charge gains an electron less that at which it loses one. It is given only at sites where every carrier is on or beside the defect, and the spin on the Pd changes in both steps with no bond between anions made or broken, so its mean needn't be the difference of the mean levels. A carrier counts as spread if under about half of it lies in a sphere of 15 atoms' volume. So small a cell can't hold a shallow, hydrogen-like state. A state with no unpaired electron is spin-restricted. Each method has its own state of each charge, which is the lowest that it found, except that one with a spread carrier has to be 0.7 eV lower to count, and one with a carrier trapped elsewhere 0.5 eV. Charges that weren't tried can be lower, as the film itself can trap further carriers. A bond is any contact within 0.45 Å of the covalent radii's sum that no third atom bridges at over 80°. Formation energies have the Fermi level at the method's own valence edge, and exchange atoms with fcc Pd and bcc Ta. They leave out what the glass itself gained, where undoing the defect shows a gain. If the Pd held all the change, its formal valence would be the charge plus 5. An atom's spin or share is that in its Voronoi cell.", "charges_tried": ["0", "−1", "−2", "−3", "−4"], "charges_left_out_as_too_large_for_the_cell": ["−5"], "site": "2 of 6", "place_angstrom": [1.78, 3.88, 2.24], "bonds_of_the_Ta_that_was_there_in_r2scan": "O at 1.89, O at 1.92, O at 1.93, O at 2.02, O at 2.03, O at 2.10, O at 2.77 Å", "the_host_cells_atoms_by_number_of_bonds_in_r2scan": {"O": {"2": 39, "3": 36}, "Ta": {"5": 3, "6": 19, "7": 7, "8": 1}}, "structure_before_relaxing_made_from_the_r2scan_host": {"lattice_angstrom": [[10.972, 0.326, 0.178], [0.326, 10.692, 0.306], [0.178, 0.302, 11.403]], "positions_angstrom": {"O1": [9.12, 1.11, 5.41], "O2": [6.64, 9.66, 9.04], "O3": [6.94, 6.23, 7.43], "O4": [2.41, 11.3, 6.2], "O5": [-0.69, 6.85, 5.86], "O6": [0.71, 10.57, 8.87], "O7": [4.7, 2.61, 10.35], "O8": [5.0, 7.22, 8.99], "O9": [5.05, 10.96, 4.93], "O10": [4.13, 5.21, 5.41], "O11": [1.78, 2.2, 9.85], "O12": [7.24, 2.14, 0.61], "O13": [6.12, 8.64, 3.87], "O14": [2.3, 6.56, 7.61], "O15": [3.1, 6.68, 10.69], "O16": [1.21, -0.17, 0.06], "O17": [9.2, 5.9, 4.28], "O18": [11.85, 8.94, 10.78], "O19": [10.72, 2.73, 11.84], "O20": [6.11, 3.66, 3.48], "O21": [3.36, 7.73, 4.37], "O22": [10.75, 1.38, 3.61], "O23": [0.74, 7.41, 3.54], "O24": [1.09, 4.45, 0.43], "O25": [10.9, 8.22, 8.24], "O26": [6.83, 5.93, 4.72], "O27": [7.34, 10.65, 6.46], "O28": [9.76, 2.86, 9.66], "O29": [2.49, 4.42, 9.53], "O30": [5.36, 8.13, 11.57], "O31": [5.08, 6.54, 2.51], "O32": [4.83, 9.87, 7.11], "O33": [9.37, 0.71, 1.64], "O34": [8.5, 4.32, 6.14], "O35": [7.92, 8.31, 6.05], "O36": [9.06, 9.84, 4.25], "O37": [0.17, 4.16, 8.31], "O38": [1.68, 2.04, 1.8], "O39": [10.62, 2.53, 6.91], "O40": [9.73, 5.13, 11.0], "O41": [7.64, 4.14, 8.94], "O42": [5.32, 7.67, 6.09], "O43": [-1.21, 10.54, 10.7], "O44": [2.3, 7.06, 1.43], "O45": [9.37, 5.84, 7.84], "O46": [1.03, 5.11, 5.94], "O47": [9.27, 8.24, 10.52], "O48": [0.05, 4.51, 2.79], "O49": [8.17, 2.11, 7.61], "O50": [3.13, 0.96, 8.37], "O51": [4.05, 9.06, 2.14], "O52": [7.53, 6.54, 10.31], "O53": [1.52, 9.93, 2.88], "O54": [2.13, 5.14, 3.78], "O55": [3.35, 3.11, 3.4], "O56": [2.87, 3.1, 7.06], "O57": [10.34, 6.9, 1.13], "O58": [4.72, 1.64, 1.7], "O59": [1.23, 2.74, 4.7], "O60": [5.44, 5.37, 10.97], "O61": [3.26, 9.29, 9.56], "O62": [6.61, 10.23, 1.36], "O63": [3.38, 4.55, 1.39], "O64": [5.05, 10.72, 10.9], "O65": [4.38, 2.5, 5.35], "O66": [4.72, 4.62, 8.47], "O67": [7.19, 1.25, 9.94], "O68": [7.52, 7.62, 1.45], "O69": [7.94, 5.13, 1.75], "O70": [11.21, 10.17, 6.13], "O71": [0.66, 6.06, 9.71], "O72": [6.82, 1.14, 3.43], "O73": [8.72, 3.01, 3.49], "O74": [9.09, 10.19, 8.16], "O75": [5.35, 1.66, 7.69], "Ta76": [2.46, 8.34, 2.86], "Ta77": [4.45, 6.31, 12.17], "Ta78": [7.82, 4.61, 3.48], "Ta79": [5.12, 9.08, 9.89], "Ta80": [0.24, 5.82, 4.24], "Ta81": [0.33, 6.09, 7.58], "Ta82": [2.77, 3.79, 5.21], "Ta83": [5.98, 8.61, 1.94], "Ta84": [0.95, 6.64, -0.04], "Ta85": [8.39, 6.34, 6.15], "Ta86": [0.42, 0.71, 1.55], "Ta87": [5.6, 1.16, 0.05], "Ta88": [11.29, 4.23, 10.46], "Ta89": [8.83, 1.56, -0.27], "Ta90": [9.37, 9.85, 6.15], "Ta91": [8.78, 6.74, 11.74], "Ta92": [8.68, 1.03, 3.46], "Ta93": [0.26, 1.14, 5.36], "Ta94": [10.26, 9.46, 9.58], "Ta95": [5.11, 2.06, 3.51], "Ta96": [3.45, 2.87, 8.94], "Ta97": [7.32, 11.47, 8.37], "Ta98": [3.45, 6.04, 8.92], "Ta99": [6.5, 5.53, 9.11], "Ta100": [6.09, 9.38, 5.7], "Ta101": [3.84, 0.93, 6.44], "Ta102": [4.97, 6.63, 4.59], "Ta103": [2.15, 10.82, 9.91], "Ta104": [9.28, 3.69, 7.79], "Pd105": [1.78, 3.88, 2.24]}}, "gap_in_hse06_ev": 4.84, "gap_in_r2scan_ev": 3.73, "levels": [{"charges": "0/−1", "above_valence_edge_in_hse06_ev": 1.35, "below_conduction_edge_in_hse06_ev": 3.49, "above_valence_edge_in_r2scan_ev": 0.67, "notes_on_hse06": ["Here the spin changes on the atoms beside the Pd, and hardly on the Pd itself."]}, {"charges": "−1/−2", "above_valence_edge_in_hse06_ev": 2.24, "below_conduction_edge_in_hse06_ev": 2.6, "above_valence_edge_in_r2scan_ev": 1.64}, {"charges": "−2/−3", "above_valence_edge_in_hse06_ev": 2.31, "below_conduction_edge_in_hse06_ev": 2.53, "above_valence_edge_in_r2scan_ev": 1.73}, {"charges": "−3/−4", "above_valence_edge_in_hse06_ev": 3.57, "below_conduction_edge_in_hse06_ev": 1.27, "above_valence_edge_in_r2scan_ev": 2.81}], "vertical_levels": [{"from_charge": "0", "to_charge": "−1", "above_valence_edge_in_hse06_ev": 2.78, "below_conduction_edge_in_hse06_ev": 2.07}, {"from_charge": "−1", "to_charge": "0", "above_valence_edge_in_hse06_ev": 0.3, "below_conduction_edge_in_hse06_ev": 4.55}, {"from_charge": "−1", "to_charge": "−2", "above_valence_edge_in_hse06_ev": 3.8, "below_conduction_edge_in_hse06_ev": 1.04}, {"from_charge": "−2", "to_charge": "−1", "above_valence_edge_in_hse06_ev": 0.44, "below_conduction_edge_in_hse06_ev": 4.41}, {"from_charge": "−2", "to_charge": "−3", "above_valence_edge_in_hse06_ev": 3.51, "below_conduction_edge_in_hse06_ev": 1.33}, {"from_charge": "−3", "to_charge": "−2", "above_valence_edge_in_hse06_ev": 1.08, "below_conduction_edge_in_hse06_ev": 3.76}, {"from_charge": "−4", "to_charge": "−3", "above_valence_edge_in_hse06_ev": 2.29, "below_conduction_edge_in_hse06_ev": 2.55}], "u_by_charge_in_hse06_ev": {"−2": 0.07, "−3": 1.26}, "states_in_hse06": [{"charge": "0", "unpaired_electrons": 1, "carriers": "on or beside the defect", "lowest_of_the_charges_tried_at_fermi_levels": "below 1.35 eV", "formation_energy_in_r2scan_ev": 11.65, "bonds_of_the_added_Pd": "O at 1.92, O at 1.93, O at 1.95, O at 1.95, O at 1.99, O at 2.06 Å", "atoms_with_most_spin": [{"atom": "O48", "spin": 0.81, "from_the_added_atom_angstrom": 2.0, "bonds": "Pd at 1.95, Ta at 2.22 Å"}, {"atom": "O59", "spin": 0.15, "from_the_added_atom_angstrom": 3.0, "bonds": "Ta at 1.93, Ta at 1.97 Å"}], "other_minima": [{"uncorrected_energy_over_this_in_hse06_ev": 1.33, "unpaired_electrons": 3}], "unpaired_electrons_tried_in_either_method": [1, 3, 5], "starts": {"HSE06": 6, "r²SCAN": 17}, "largest_force_ev_per_angstrom": 0.032, "relaxed_positions_of_atoms_that_moved_over_0.15_angstrom": {"O17": [9.29, 5.81, 4.17], "O38": [1.82, 2.05, 1.48], "O46": [1.18, 5.21, 5.93], "O48": [0.2, 3.88, 3.1], "O54": [2.12, 5.22, 3.65], "O55": [3.16, 3.03, 3.47], "O59": [1.08, 2.87, 4.91], "O63": [3.59, 4.32, 1.34], "Pd105": [1.95, 3.85, 2.22]}}, {"charge": "−1", "unpaired_electrons": 0, "carriers": "on or beside the defect", "lowest_of_the_charges_tried_at_fermi_levels": "above 1.35 eV and below 2.24 eV", "formation_energy_in_r2scan_ev": 12.33, "correction_included_in_hse06_ev": 0.11, "bonds_of_the_added_Pd": "O at 1.93, O at 1.95, O at 1.97, O at 1.99, O at 1.99, O at 2.10 Å", "other_minima": [{"uncorrected_energy_over_this_in_hse06_ev": 0.78, "unpaired_electrons": 2}], "unpaired_electrons_tried_in_either_method": [0, 2, 4], "starts": {"HSE06": 2, "r²SCAN": 16}, "largest_force_ev_per_angstrom": 0.021, "relaxed_positions_of_atoms_that_moved_over_0.15_angstrom": {"O38": [1.77, 2.11, 1.54], "O48": [0.15, 4.2, 3.08], "O54": [2.19, 5.29, 3.68], "O59": [1.28, 2.67, 4.96], "O63": [3.6, 4.33, 1.3], "Ta86": [0.52, 0.84, 1.55], "Pd105": [1.94, 3.94, 2.25]}}, {"charge": "−2", "unpaired_electrons": 1, "carriers": "on or beside the defect", "lowest_of_the_charges_tried_at_fermi_levels": "above 2.24 eV and below 2.31 eV", "formation_energy_in_r2scan_ev": 13.97, "correction_included_in_hse06_ev": 0.3, "bonds_of_the_added_Pd": "O at 1.93, O at 1.96, O at 1.99, O at 1.99, O at 2.11 Å", "atoms_with_most_spin": [{"atom": "Pd105", "spin": 0.66}, {"atom": "O38", "spin": 0.16, "from_the_added_atom_angstrom": 2.1, "bonds": "Ta at 1.76, Pd at 2.11 Å"}], "other_minima": [{"uncorrected_energy_over_this_in_hse06_ev": 0.19, "unpaired_electrons": 1}, {"uncorrected_energy_over_this_in_hse06_ev": 0.87, "unpaired_electrons": 3}], "unpaired_electrons_tried_in_either_method": [1, 3], "starts": {"HSE06": 3, "r²SCAN": 17}, "largest_force_ev_per_angstrom": 0.026, "relaxed_positions_of_atoms_that_moved_over_0.15_angstrom": {"O4": [2.49, 11.35, 6.01], "O5": [-0.79, 7.26, 5.77], "O6": [0.69, 10.64, 9.01], "O9": [4.92, 10.78, 4.83], "O16": [1.3, -0.03, 0.08], "O17": [9.08, 6.04, 4.4], "O20": [6.13, 3.73, 3.31], "O23": [0.7, 7.56, 3.41], "O24": [1.05, 4.5, 0.19], "O25": [11.15, 8.42, 8.28], "O29": [2.42, 4.37, 9.22], "O32": [4.91, 10.0, 7.17], "O33": [9.42, 0.86, 1.7], "O34": [8.75, 4.47, 6.39], "O37": [-0.11, 4.27, 8.26], "O38": [1.65, 2.31, 1.9], "O39": [10.64, 2.25, 7.12], "O45": [9.3, 6.52, 7.93], "O46": [0.81, 5.34, 5.98], "O48": [-0.22, 4.72, 2.89], "O49": [8.06, 1.98, 7.57], "O50": [3.04, 0.98, 8.24], "O53": [1.68, 10.09, 2.87], "O54": [1.96, 5.22, 3.85], "O55": [3.43, 2.83, 4.0], "O56": [3.16, 3.01, 6.84], "O59": [0.96, 2.86, 4.98], "O65": [5.3, 2.15, 5.51], "O73": [8.67, 3.06, 3.66], "O75": [5.27, 1.66, 7.94], "Ta77": [4.42, 6.16, 12.2], "Ta80": [0.1, 6.04, 4.25], "Ta81": [0.23, 6.27, 7.64], "Ta82": [2.48, 3.88, 5.19], "Ta85": [8.33, 6.45, 6.27], "Ta86": [0.56, 0.95, 1.61], "Ta95": [5.24, 2.12, 3.59], "Ta97": [7.18, 11.35, 8.42], "Ta101": [3.95, 1.02, 6.31], "Ta104": [9.25, 3.39, 7.82], "Pd105": [1.52, 4.41, 2.12]}}, {"charge": "−3", "unpaired_electrons": 0, "carriers": "on or beside the defect", "lowest_of_the_charges_tried_at_fermi_levels": "above 2.31 eV and below 3.57 eV", "formation_energy_in_r2scan_ev": 15.7, "correction_included_in_hse06_ev": 0.65, "bonds_of_the_added_Pd": "O at 1.94, O at 1.97, O at 1.99, O at 1.99 Å", "other_minima": [{"uncorrected_energy_over_this_in_hse06_ev": 0.65, "unpaired_electrons": 2}], "unpaired_electrons_tried_in_either_method": [0, 2], "starts": {"HSE06": 2, "r²SCAN": 18}, "largest_force_ev_per_angstrom": 0.04, "relaxed_positions_of_atoms_that_moved_over_0.15_angstrom": {"O4": [2.48, 11.38, 5.95], "O5": [-0.89, 7.43, 5.59], "O6": [0.73, 10.6, 9.01], "O9": [4.92, 10.81, 4.82], "O15": [3.12, 6.47, 10.68], "O17": [9.05, 6.03, 4.44], "O20": [6.11, 3.77, 3.3], "O23": [0.71, 7.6, 3.32], "O24": [1.03, 4.46, 0.23], "O25": [11.2, 8.38, 8.24], "O29": [2.45, 4.33, 9.19], "O32": [4.88, 10.01, 7.15], "O34": [8.73, 4.47, 6.43], "O35": [7.72, 8.32, 6.04], "O37": [-0.14, 4.23, 8.3], "O38": [1.92, 2.06, 1.75], "O39": [10.66, 2.24, 7.1], "O44": [2.43, 7.23, 1.3], "O45": [9.38, 6.57, 7.84], "O46": [0.71, 5.4, 6.0], "O48": [-0.26, 4.82, 2.91], "O49": [8.09, 1.94, 7.59], "O50": [3.04, 0.96, 8.19], "O53": [1.69, 10.1, 2.95], "O54": [1.94, 5.31, 3.92], "O55": [3.41, 2.86, 3.98], "O56": [3.14, 3.02, 6.82], "O59": [0.94, 2.9, 4.96], "O63": [3.41, 4.52, 1.56], "O65": [5.28, 2.18, 5.5], "O73": [8.65, 3.08, 3.64], "O74": [9.16, 10.04, 8.1], "O75": [5.29, 1.65, 7.93], "Ta80": [0.09, 6.12, 4.22], "Ta81": [0.32, 6.22, 7.75], "Ta82": [2.47, 3.9, 5.15], "Ta85": [8.34, 6.49, 6.26], "Ta86": [0.65, 0.93, 1.57], "Ta90": [9.42, 9.69, 6.09], "Ta95": [5.23, 2.15, 3.58], "Ta97": [7.18, 11.34, 8.4], "Ta101": [3.92, 1.04, 6.27], "Ta104": [9.27, 3.37, 7.82], "Pd105": [1.51, 4.58, 2.15]}}, {"charge": "−4", "unpaired_electrons": 1, "carriers": "on or beside the defect", "lowest_of_the_charges_tried_at_fermi_levels": "above 3.57 eV", "formation_energy_in_r2scan_ev": 18.51, "correction_included_in_hse06_ev": 0.96, "bonds_of_the_added_Pd": "O at 2.11, O at 2.18, O at 2.19, O at 2.21, O at 2.43 Å", "atoms_with_most_spin": [{"atom": "Pd105", "spin": 0.78}], "unpaired_electrons_tried_in_either_method": [1, 3], "starts": {"HSE06": 1, "r²SCAN": 15}, "largest_force_ev_per_angstrom": 0.014, "relaxed_positions_of_atoms_that_moved_over_0.15_angstrom": {"O1": [9.36, 0.97, 5.6], "O3": [6.64, 6.05, 7.6], "O4": [2.64, 11.58, 5.93], "O5": [-0.16, 7.54, 5.73], "O6": [0.63, 10.67, 9.07], "O7": [4.52, 2.55, 10.31], "O8": [4.78, 7.15, 9.03], "O9": [5.01, 10.81, 4.77], "O10": [4.23, 5.19, 5.22], "O13": [6.27, 8.61, 3.77], "O14": [2.28, 6.59, 7.24], "O15": [3.1, 6.4, 10.73], "O17": [9.08, 6.4, 4.69], "O20": [6.44, 3.63, 3.29], "O22": [10.9, 1.42, 3.69], "O23": [0.82, 7.53, 3.31], "O24": [0.93, 4.58, -0.02], "O25": [10.9, 8.66, 8.1], "O26": [6.85, 5.76, 4.62], "O27": [7.1, 10.81, 6.5], "O28": [9.67, 2.74, 9.7], "O29": [2.17, 4.33, 9.05], "O32": [4.78, 9.8, 6.98], "O33": [9.38, 0.86, 1.76], "O34": [8.51, 4.56, 6.38], "O35": [7.99, 8.53, 6.13], "O36": [9.49, 9.79, 4.45], "O37": [-0.36, 4.5, 8.43], "O38": [1.82, 2.13, 1.72], "O39": [10.65, 2.59, 7.07], "O42": [5.69, 7.56, 5.97], "O43": [-1.39, 10.45, 10.86], "O44": [2.39, 7.28, 1.27], "O45": [9.22, 6.72, 7.58], "O46": [0.42, 5.22, 6.06], "O47": [9.32, 8.07, 10.38], "O48": [-0.63, 4.69, 3.19], "O49": [8.04, 2.09, 7.55], "O50": [2.98, 0.98, 8.2], "O53": [1.76, 10.07, 2.89], "O54": [1.93, 5.28, 4.08], "O55": [3.59, 2.91, 3.67], "O56": [3.19, 3.07, 6.79], "O58": [4.88, 1.62, 1.68], "O59": [1.1, 2.95, 4.84], "O60": [5.47, 5.12, 11.15], "O62": [6.61, 10.19, 1.19], "O63": [3.32, 4.6, 1.63], "O64": [4.89, 10.67, 10.86], "O65": [5.23, 2.26, 5.42], "O66": [4.5, 4.63, 8.61], "O69": [8.14, 5.17, 1.88], "O70": [11.69, 10.35, 6.31], "O71": [1.09, 6.51, 9.36], "O72": [7.01, 0.92, 3.48], "O73": [8.79, 2.92, 3.89], "O75": [5.26, 1.58, 7.88], "Ta77": [4.39, 6.15, 12.23], "Ta78": [8.35, 4.72, 3.64], "Ta80": [0.12, 6.1, 4.32], "Ta81": [0.16, 6.4, 7.51], "Ta82": [2.76, 3.82, 4.99], "Ta85": [7.81, 6.61, 6.27], "Ta86": [0.63, 0.91, 1.6], "Ta88": [11.25, 4.08, 10.33], "Ta90": [9.96, 9.66, 6.37], "Ta92": [8.87, 0.93, 3.66], "Ta93": [0.38, 1.28, 5.43], "Ta94": [10.22, 9.52, 9.73], "Ta95": [5.46, 2.15, 3.51], "Ta96": [3.4, 2.84, 8.8], "Ta98": [3.11, 6.08, 8.79], "Ta99": [6.32, 5.4, 9.34], "Ta101": [4.06, 0.98, 6.27], "Ta102": [5.04, 6.6, 4.45], "Ta104": [9.15, 3.57, 7.8], "Pd105": [1.27, 4.46, 2.13]}}]}